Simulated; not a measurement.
{"material": "MoSe₂ on SiH", "family": "stacked monolayers of unlike semiconductors", "design": {"first": "SiH", "second": "MoSe2"}, "what": "The band offsets of one monolayer on another. The barrier for an electron is the second sheet's conduction edge less the first's, and for a hole the first's valence edge less the second's. Where a sheet's two faces are of different elements, the one named last faces the other sheet. A polar sheet's free structure may be given either way up. No sheet's stability was tested. Structures are Cartesian, in Å.", "method": "Each free sheet is relaxed in r²SCAN+rVV10 within its structure type, after a rough relaxation in PBEsol. Its band edges against the vacuum are HSE06's, with r²SCAN's shift by spin–orbit coupling. A slightly strained common cell, relaxed in r²SCAN+rVV10, adds the dipole that joining makes. It stands for a twisted or incommensurate stack, on which the spacing and binding depend. The sheets' mixing of states and screening of each other are left out, as are excitons, and an alloy is one ordered cell. All is in VASP, without spin polarisation.", "check_against_measurements": {"summary": "No barrier for electrons was scored against a measurement in this family. Five between dichalcogenides of Mo, W or Pt were missed by 0.07 eV on average (Baranowski 2017, Li 2021, Catanzaro 2023, Zhao 2024, Zhang 2025). The one that was found for another sheet, from MoS₂ into BN, is converted from two measurements for holes that disagree (Xing 2020, Huberich 2026), and the calculation is 1.3 eV under their mean. The barrier for holes failed its check, mostly through doubtful measurements that it missed by up to 2.8 eV, as from WSe₂ into SnS₂ (Zribi 2019). It was 0.4 to 0.5 eV too small into BN from three dichalcogenides (Ulstrup 2019, Sushko 2020, Magorrian 2022), and 0.4 too large from MoSe₂ into PbI₂ (Xiao 2020). From WS₂ into GaS it is 0.97 eV, against 0.58 for stoichiometric GaS and 0.92 for a sulphur-poor film (Lu 2021). The least change below is a guess from those misses. No binding energy was checked.", "properties": {"barrier for electrons": {"bar": "unchecked", "least_change_taken_as_resolved": "0.6 eV"}}, "failed": {"barrier for holes": "an error in a change of 1.12 eV, against a bar of 0.35 and 1.07 for predicting no change, mostly through three doubtful measurements among nine"}}, "caution": "Some of these results are doubtful; see the notes after them.", "first": {"name": "SiH", "formula": "SiH", "structure_type": "a honeycomb capped on both sides", "edges_against_the_facing_vacuum_eV": {"r2SCAN": {"valence": -5.288, "conduction": -2.831}, "HSE06": {"valence": -5.566, "conduction": -2.642}, "HSE06_with_spin_orbit_shift": {"valence": -5.55, "conduction": -2.643}}, "edges_in_this_cell's_zone": ["Γ", "M"], "gap_eV": 2.907, "least_direct_gap_eV": 3.195, "vacuum_rise_from_far_to_facing_side_eV": -0.0, "before_relaxing": {"symbols": ["H", "Si", "Si", "H"], "cell": [[3.7074, 0.0, 0.0], [-1.8537, 3.210703, 0.0], [0.0, 0.0, 17.428893]], "positions": [[0.0, 0.0, 7.0], [0.0, 0.0, 8.42], [-0.0, 2.140468, 9.008893], [-0.0, 2.140468, 10.428893]]}, "relaxed": {"symbols": ["H", "Si", "Si", "H"], "cell": [[3.856507, 0.0, 0.0], [-1.928253, 3.339833, 0.0], [0.0, 0.0, 17.708693]], "positions": [[0.0, 0.0, 7.0], [0.0, 0.0, 8.491607], [0.0, 2.226555, 9.217086], [0.0, 2.226555, 10.708693]]}}, "second": {"name": "MoSe2", "formula": "MoSe2", "structure_type": "trigonal prisms, like MoS₂", "edges_against_the_facing_vacuum_eV": {"r2SCAN": {"valence": -5.551, "conduction": -3.987}, "HSE06": {"valence": -5.744, "conduction": -3.84}, "HSE06_with_spin_orbit_shift": {"valence": -5.643, "conduction": -3.849}}, "edges_in_this_cell's_zone": ["K", "K"], "gap_eV": 1.795, "least_direct_gap_eV": 1.795, "vacuum_rise_from_far_to_facing_side_eV": 0.0, "before_relaxing": {"symbols": ["Se", "Mo", "Se"], "cell": [[3.3536, 0.0, 0.0], [-1.6768, 2.904303, 0.0], [0.0, 0.0, 17.349461]], "positions": [[-0.0, 1.936202, 7.0], [0.0, 0.0, 8.674731], [-0.0, 1.936202, 10.349461]]}, "relaxed": {"symbols": ["Se", "Mo", "Se"], "cell": [[3.307754, 0.0, 0.0], [-1.653877, 2.864599, 0.0], [0.0, 0.0, 17.318361]], "positions": [[-0.0, 1.909733, 7.0], [-0.0, 0.0, 8.65918], [-0.0, 1.909733, 10.318361]]}}, "alignment": "type II, with electrons in MoSe₂ and holes in SiH, 1.74 eV apart", "barriers_from_first_into_second_eV": {"electron": -1.171, "hole": 0.058}, "stack": {"principal_strains": [[-0.0048, -0.0048], [0.0049, 0.0049]], "spacing_A": 2.745, "rigid_binding_meV_per_A2": 9.86, "rise_of_second_sheet_by_the_dipole_eV": 0.035, "before_relaxing": {"symbols": ["H", "Si", "Si", "H", "H", "Si", "Si", "H", "H", "Si", "Si", "H", "Se", "Mo", "Se", "Se", "Mo", "Se", "Se", "Mo", "Se", "Se", "Mo", "Se"], "cell": [[6.647664, 0.0, 0.0], [-3.323833, 5.757046, 0.0], [0.0, 0.0, 23.745054]], "positions": [[-0.0, 3.838031, 7.0], [-0.0, 3.838031, 8.491607], [2.215888, 3.838031, 9.217086], [2.215888, 3.838031, 10.708693], [0.0, 0.0, 7.0], [0.0, 0.0, 8.491607], [2.215888, 0.0, 9.217086], [2.215888, 0.0, 10.708693], [3.323832, 1.919015, 7.0], [3.323832, 1.919015, 8.491607], [-1.107945, 1.919016, 9.217086], [-1.107945, 1.919016, 10.708693], [0.31, 2.089015, 16.745054], [-1.351916, 3.048523, 15.085874], [0.31, 2.089015, 13.426693], [3.633832, 2.089015, 16.745054], [1.971916, 3.048523, 15.085874], [3.633832, 2.089015, 13.426693], [-1.351916, 4.967538, 16.745054], [0.31, 0.17, 15.085874], [-1.351916, 4.967538, 13.426693], [1.971916, 4.967538, 16.745054], [3.633832, 0.17, 15.085874], [1.971916, 4.967538, 13.426693]]}, "relaxed": {"symbols": ["H", "Si", "Si", "H", "H", "Si", "Si", "H", "H", "Si", "Si", "H", "Se", "Mo", "Se", "Se", "Mo", "Se", "Se", "Mo", "Se", "Se", "Mo", "Se"], "cell": [[6.647664, 0.0, 0.0], [-3.323833, 5.757046, 0.0], [0.0, 0.0, 23.766934]], "positions": [[-8.2e-05, 3.837902, 7.000469], [-4.7e-05, 3.838098, 8.49208], [2.216087, 3.836671, 9.220736], [2.216126, 3.836259, 10.712563], [-0.00021, -7.7e-05, 7.000482], [5.2e-05, -9e-05, 8.492141], [2.216366, 0.001313, 9.219629], [2.216518, 0.001804, 10.710859], [3.32401, 1.919077, 7.0], [3.323745, 1.918919, 8.491082], [5.538972, 1.91899, 9.221184], [5.538796, 1.918935, 10.713228], [0.310267, 2.089041, 16.766664], [-1.351818, 3.04751, 15.112251], [0.312313, 2.089691, 13.456496], [3.633887, 2.089019, 16.766529], [1.97221, 3.04907, 15.11183], [3.632907, 2.089153, 13.454475], [-1.351854, 4.967404, 16.766934], [0.310119, 0.170225, 15.112492], [-1.352751, 4.964582, 13.461206], [1.971995, 4.967734, 16.766755], [3.63336, 0.170196, 15.112283], [1.971181, 4.970019, 13.458385]]}}, "notes_on_the_results": {"warnings": ["One barrier is too near zero for this method to settle the type of alignment."]}, "run_times": ["r²SCAN+rVV10 relaxation of a free sheet in VASP, on 8×8 k-points (4 atoms): 206 s on 16 vCPUs (AMD EPYC).", "r²SCAN and HSE06 bands of a free sheet in VASP, on 12×12 k-points (4 atoms): 108 s on 16 vCPUs (Intel Xeon).", "r²SCAN bands of a free sheet with spin–orbit coupling in VASP, on 24×24 k-points (4 atoms): 93 s on 16 vCPUs (AMD EPYC).", "r²SCAN+rVV10 relaxation of a free sheet in VASP, on 10×10 k-points (3 atoms): 293 s on 16 vCPUs (Intel Xeon).", "r²SCAN and HSE06 bands of a free sheet in VASP, on 18×18 k-points (3 atoms): 258 s on 16 vCPUs (Intel Xeon).", "r²SCAN bands of a free sheet with spin–orbit coupling in VASP, on 36×36 k-points (3 atoms): 449 s on 16 vCPUs (Intel Xeon).", "r²SCAN+rVV10 search for the stack's spacing in VASP, on 4×4 k-points (24 atoms): 186 s on 16 vCPUs (AMD EPYC).", "r²SCAN+rVV10 relaxation of the stack in VASP, on 4×4 k-points (24 atoms): 649 s on 16 vCPUs (AMD EPYC).", "r²SCAN+rVV10 energy and dipole of the stack in VASP, on 4×4 k-points (24 atoms): 128 s on 16 vCPUs (AMD EPYC).", "r²SCAN+rVV10 energy and dipole of the stack's lower sheet in VASP, on 4×4 k-points (12 atoms): 164 s on 16 vCPUs (AMD EPYC).", "r²SCAN+rVV10 energy and dipole of the stack's upper sheet in VASP, on 4×4 k-points (12 atoms): 195 s on 16 vCPUs (AMD EPYC)."]}